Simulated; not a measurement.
{"formula": "UHTeBr", "space_group": "R3m", "property": "magnetic ground state among collinear orders", "method": {"name": "r²SCAN+rVV10", "program": "dft", "known_error": "On compounds of Ce, Yb and the actinides in our tests, it told rightly whether a magnet has a net moment or is an antiferromagnet in 29 of 41, and gave moments to 30 of 43 that have no magnetic order. Its competing phases and elements may have used any of our builds. Put on one zero, their energies agreed within 0.13 meV per atom in nine of ten, but about one magnetic run in fifty ended in another state."}, "notes": ["The moments are spins alone, and a site's is that within a sphere whose radius is about 0.4 of its atom's shortest bond.", "The values with spin–orbit coupling rest on a further run, with no atom moved and the spins started along c. All the others leave it out. A small change in an actinide's spin doesn't show that the coupling matters little.", "The polarisation is averaged over about 0.1 eV.", "A partly filled 5f shell has several states in r²SCAN, and a calculation can end in one that is up to 0.1 eV per atom above the lowest, with another gap and another ranking of the magnetic orders. In our tests, r²SCAN's volumes for metals with moments on uranium ran from 4% too small to 7% too large.", "The moments on uranium are the spins alone, without the orbital moment, which opposes the spin and is usually as large or larger. The real moments on uranium, and their order, may be quite different, and in many such metals they vanish.", "r²SCAN+rVV10 can give a metal moments that are too large, or that the real one lacks, and can choose the wrong order."], "caution": "Some of these results are doubtful; see the notes after them.", "structure": {"cell": {"a": 3.918, "c": 21.891}, "sites": [["U", "3a", 0, 0, 0], ["H", "3a", 0, 0, 0.332], ["Te", "3a", 0, 0, 0.7609], ["Br", "3a", 0, 0, 0.5777]], "relaxed_in": "r²SCAN+rVV10", "starting_structure": "a calculated one from the Alexandria database"}, "values": {"magnetic_order": "ferromagnetic", "kind_of_order_is_decided_in_this_method": false, "net_moment_μB_per_formula_unit": 2.0, "magnetisation_T": 0.24, "site_moments_μB": {"U": 1.79, "Te": -0.18, "Br": -0.04}, "spin_polarisation_at_fermi_level_percent": 100, "whole_band_gap_of_the_insulating_spin_eV": 1.84, "with_spin_orbit": {"sizes_of_spin_moments_μB": {"U": 1.65, "Te": 0.16}, "net_spin_moment_μB_per_formula_unit": 1.91}, "without_it_on_the_same_k_points": {"sizes_of_spin_moments_μB": {"U": 1.79, "Te": 0.18}, "net_spin_moment_μB_per_formula_unit": 2.0}, "list_of_orders": [{"order": "spins opposed in none of the U–U pairs at 3.92 Å, none at 6.79 Å and all at 7.64 Å", "energy_meV_per_magnetic_atom": -0.1}, {"order": "spins opposed in none of the U–U pairs at 3.92 Å, none at 6.79 Å and half at 7.64 Å", "energy_meV_per_magnetic_atom": 0.0}, {"order": "parallel spins", "energy_meV_per_magnetic_atom": 0}, {"order": "spins opposed in 1/3 of the U–U pairs at 3.92 Å, 2/3 at 6.79 Å and 1/6 at 7.64 Å", "energy_meV_per_magnetic_atom": 83}]}, "ground_state": {"method": "r²SCAN+rVV10", "program": "dft", "energy_above_hull_meV_per_atom": 27}, "notes_on_the_results": {"notes": ["By their coarse meshes of k-points, the list's energies can be several meV off.", "The magnetic order is undecided, since the lowest states are too close to rank with confidence. One of them has opposed spins and no net moment, and the values are for another.", "No state is clearly lower than this one, of those found from eight collinear starts. The list's distances and energies, per U, are from rougher runs with fewer k-points, on the structure relaxed from parallel spins. With the two compared states relaxed and with the full k-points, the best other state lies 0.1 meV per U lower. That is so slight that parallel spins are shown by convention. The list leaves out further states, from +121 up.", "It is a half-metal, with its gap in the minority spin. DFT can miss strong correlation in the 5f bands of uranium, so the real states at the Fermi level may be quite different.", "The ground state's bands, in r²SCAN+rVV10, touch or overlap only slightly, and that functional can close a real gap."]}}